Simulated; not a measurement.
{"formula": "MnCrVO4", "space_group": "Imma", "property": "electronic permittivity and Born charges", "method": {"name": "HSE06 perturbation theory, with the ions held, on the structure from r²SCAN+U (U = 1.7 eV on Mn, 1 eV on Cr and 1 eV on V), in its magnetic order and averaged over that order's domains", "program": "dft", "known_error": "In our tests of HSE06 on 15 magnetic insulators, beside four in which it gave no value or didn't finish, the electronic permittivity was typically 6% from the measured one, and no crystal's mean error was much over 10%, except in two compounds of Eu, whose values were 20 and 51% too high."}, "notes": ["The indices and the reflectance, at normal incidence, hold well below the gap and above the vibrations, and the polarisability is by Clausius and Mossotti's relation. A single permittivity is a mean over directions, and the single index and the reflectance follow from the mean electronic permittivity. The principal indices are listed lowest first, and the birefringence is their spread.", "Tensors have x along a and y in the plane of a and b, and a Born tensor is that of the atom at its site's listed position, with a row for each direction of the field. An element's sites are numbered in the structure's order.", "The remaining notes are on the crystal's structure and ground state.", "In our tests on oxides, the gap in r²SCAN with a U missed measured ones by 0.5 eV on average, and was about as often too wide as too narrow.", "r²SCAN+U can choose the wrong magnetic order, or give one to a crystal that really has none."], "caution": "Some of these results are doubtful; see the notes after them.", "structure": {"cell": {"a": 5.98, "b": 6.005, "c": 8.527}, "sites": [["Mn", "4e", 0, 0.25, 0.6256], ["Cr", "4a", 0, 0, 0], ["V", "4c", 0.25, 0.25, 0.25], ["O", "8h", 0, 0.0254, 0.235], ["O", "8i", 0.2211, 0.25, 0.0106]], "relaxed_in": "r²SCAN+U (U = 1.7 eV on Mn, 1 eV on Cr and 1 eV on V)", "starting_structure": "a guess, made by putting other elements into another crystal's structure, and relaxing or resizing it with learned potentials"}, "values": {"electronic_permittivity": 4.51, "refractive_index": 2.12, "principal_refractive_indices": [2.093, 2.122, 2.156], "birefringence": 0.063, "reflectance_below_the_gap": 0.129, "electronic_polarisability_Å3_per_formula_unit": 9.86, "electronic_permittivity_tensor": [[4.65, 0, 0], [0, 4.5, 0], [0, 0, 4.38]], "born_charges_e": [{"site": "Mn", "mean": 2.32, "tensor": [[2.37, 0, 0], [0, 2.28, 0], [0, 0, 2.3]]}, {"site": "Cr", "mean": 3.03, "tensor": [[2.43, 0, 0], [0, 3.71, 0.87], [0, 0.83, 2.96]]}, {"site": "V", "mean": 3.24, "tensor": [[3.99, 0, 0.92], [0, 2.72, 0], [0.93, 0, 3.03]]}, {"site": "O1", "mean": -2.17, "tensor": [[-2.25, 0, 0], [0, -2.18, -0.04], [0, -0.02, -2.09]]}, {"site": "O2", "mean": -2.12, "tensor": [[-2.14, 0, 0.02], [0, -2.18, 0], [0.01, 0, -2.05]]}]}, "ground_state": {"method": "r²SCAN+U", "program": "dft", "energy_above_hull_meV_per_atom": 5, "magnetic_order": "ferrimagnetic", "kind_of_order_is_decided_in_this_method": false}, "notes_on_the_results": {"notes": ["Where the gap without exact exchange is narrow or closed, as it is here, HSE06's electronic permittivity can be far off.", "The structure's stability wasn't tested in HSE06. In r²SCAN+U a vibration at Γ is imaginary, at 513i cm⁻¹.", "The remaining notes are on the crystal's structure and ground state.", "The magnetic order is undecided, since the lowest states are too close to rank with confidence."]}, "run_times": {"this_property": ["HSE06 single point (14 atoms, 60 k-points, spin-polarised): 5.0 min on 16 vCPUs (AMD EPYC).", "HSE06 DFPT permittivity and Born charges with their ground state (14 atoms, 60 k-points, further k-points of its own for the field's response, spin-polarised): 4.6 min on 32 vCPUs (AMD EPYC).", "Together these used 3.8 vCPU-hours."]}}